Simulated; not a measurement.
{"step": "Ru(CO)5* → Ru(CO)4* + CO*", "face": "Ru(0001)", "about": "Part of a network of reactions for the thermal atomic layer deposition of Ru on itself. The slab was cut from the crystal at rev-vdW-DF2's lattice (a = 2.711, c = 4.276 Å), and is 6.4 Å thick, with its lowest 50% of atoms held. In rev-vdW-DF2's tests of this slab with Cl, CO and an adatom, a finer k-mesh than the energies' moved an energy of adsorption by up to 0.01 eV (0.5%), a wider cell (where the site was the same) by 0.01 eV (0.6%), and more held layers by 0.07 eV (3.3%), where the percentages are of those energies' mean size.", "method": "Plane-wave PAW DFT in our DFT code. rev-vdW-DF2 made the structures and vibrations, from starts that learned potentials proposed, and r²SCAN+rVV10, optB88-vdW and RPBE are single points on those structures. optB88-vdW is close kin to rev-vdW-DF2, so their agreement shows little, and RPBE has no dispersion, so it binds large fragments too weakly. A star marks what is adsorbed. Each fragment is alone in its cell on a clean face, where a film that grows is crowded and rough. Energies are electronic, with no zero-point energy unless they say so. The slab is Ru100, with its lowest 50 atoms held, in a cell of 1.59 nm² by 25 Å, with a dipole correction. Its k-mesh is 2×2 shifted for structures and 3×3 shifted for energies, which are extrapolated from a Gaussian smearing of 0.2 eV. Each energy had a search for lower electronic states. rev-vdW-DF2's also tested for a magnet, and the other methods have spin only where it found one. Wavenumbers are with the slab held still, so by the reduced mass the stretch of a bond to one of its atoms is too low, by up to about half where that atom is much the lighter. Reactants and products are each at their lowest found, and apart, from runs that aren't among those timed here. For a metal complex that any cycle doses, a whole silane, H2, O2, O3 and N2O, that is only among the forms in which it lands from the gas. Free molecules and solids were relaxed in rev-vdW-DF2 too, in cells and meshes of their own, and each method has one cutoff for them and the slab. Atoms count as bonded within 1.22 times the sum of their covalent radii plus 0.1 Å, and hollows of different stacking aren't told apart.", "search": "The learned potential PET-MAD began 18 scans and 40 guesses with the bonds half made, and refined the lowest, which it also tried at 24 other places. Another learned potential climbed from 32 copies of the lowest tops. DFT tried 4 of the lowest paths, and a lower one may exist. Moves between sites and conformers are taken to be faster than the step. One calculator jumped between all these structures, which is the likely cause of any warning on its trajectory's energy.", "known_errors": ["Against 15 barriers of small molecules on Ru, Rh, Ir and NiAl, derived from measurements (three are those of functionals that match molecular beams, one of them RPBE), the mean absolute error was 0.41 eV (46% of the mean size) in rev-vdW-DF2, 0.50 (55%) in r²SCAN+rVV10, 0.35 (39%) in optB88-vdW and 0.16 (18%) in RPBE. On average rev-vdW-DF2 put the 7 from the gas 0.56 eV (77%) too low, the 5 splittings on the surface 0.29 eV (31%) too low and the 3 recombinations 0.28 eV (22%) too high. In rev-vdW-DF2, 29 differences between them of over 0.2 eV (0.87 on average) were 58% off, and 86% had the right sign. So rev-vdW-DF2 missed our pass mark (0.2 eV and 25%, with differences under 50% off and 85% right in sign). RPBE met it. Trends between faces are barely tested. No measured case had a halogen, a precursor or a large ligand, or was on Mo or a silicide.", "In all 26 whole reactions that were checked against tabulated enthalpies (of metal halides, carbonyls and RuO₄), all four methods put the way from the gaseous precursor to the film too far uphill, by a mean 1.6 to 1.9 eV a molecule (47% to 57% of the mean size). Their spread doesn't show this error, and how it's shared among the steps is unknown.", "A random 162 steps were searched again on PET-MAD alone, about three times as hard and from another seed. In rev-vdW-DF2 its top was over 0.1 eV lower (about 14% of a typical barrier) in 24, and that much higher in 11. Only 10 of the lower ones were converged saddles that lead to the products, and those were at most 0.5 eV lower.", "As a test of the program alone, VASP made r²SCAN+rVV10 single points on the same structures for 1099 steps of smaller fragments without spin. Its barriers differed from our DFT code's by a mean 0.004 eV (0.6% of their mean size), and by at most 0.03."], "outcome": "The top is a saddle that was converged on DFT's forces, with a negative curvature along its mode. DFT relaxations from its two sides gave the structures before and after it. Those could stop at 0.05 eV/Å, so either may be a shelf and no true minimum.", "top_above_the_reactants_eV": {"rev-vdW-DF2": 0.04, "r²SCAN+rVV10": 0.08, "optB88-vdW": 0.01, "RPBE": -0.08, "range": "0.16 eV, of values near zero (0.07 eV without RPBE)"}, "top_above_the_free_molecule_eV": {"rev-vdW-DF2": -4.51, "r²SCAN+rVV10": -5.23, "optB88-vdW": -4.31, "RPBE": -2.24, "range": "2.99 eV, 73% of their mean size (0.92 eV without RPBE)", "signs": "agree"}, "reaction_energy_eV": {"rev-vdW-DF2": -0.22, "r²SCAN+rVV10": -0.18, "optB88-vdW": -0.19, "RPBE": -0.45, "range": "0.27 eV, 104% of their mean size (0.04 eV without RPBE)", "signs": "agree"}, "rates": {"about": "By transition-state theory, at kT/h over the highest in free energy of the top and the two sides, with no tunnelling, diffusion or count of equivalent paths. Where two fragments meet, a constant is per site, and is to be multiplied by both coverages. The adsorbate's atoms vibrate harmonically on a rigid slab, with imaginary modes and those under 50 cm⁻¹ raised to that, which understates the entropy of what is loosely bound.", "°C": [200, 300, 400], "forward": {"rev-vdW-DF2_zero_point_change_to_the_top_eV": -0.01, "rev-vdW-DF2_prefactor_over_the_top_at_300_°C_per_s": "7.0e+12", "log10_rate_constant_per_s": {"rev-vdW-DF2": [12.5, 12.6, 12.6], "r²SCAN+rVV10": [12.0, 12.2, 12.3], "optB88-vdW": [12.8, 12.8, 12.8], "RPBE": [13.0, 13.1, 13.1], "range": [1.0, 0.9, 0.8], "range_without_RPBE": [0.8, 0.6, 0.5]}}, "backward": {"rev-vdW-DF2_zero_point_change_to_the_top_eV": 0.0, "rev-vdW-DF2_prefactor_over_the_top_at_300_°C_per_s": "2.2e+12", "log10_rate_constant_per_s": {"rev-vdW-DF2": [9.6, 10.1, 10.4], "r²SCAN+rVV10": [9.6, 10.1, 10.4], "optB88-vdW": [10.2, 10.6, 10.9], "RPBE": [7.6, 8.6, 9.2], "range": [2.6, 2.0, 1.7], "range_without_RPBE": [0.6, 0.5, 0.5]}}, "from_the_gas": {"about": "Of an ideal gas that is trapped at every collision, and then either leaves or takes this step, on 15 sites a nm².", "collisions_per_site_and_s_at_10_Pa": [5200.0, 4700.0, 4400.0], "log10_chance_per_collision": {"rev-vdW-DF2": [0.0, 0.0, 0.0], "r²SCAN+rVV10": [0.0, 0.0, 0.0], "optB88-vdW": [0.0, 0.0, 0.0], "RPBE": [0.0, 0.0, 0.0], "range": [0.0, 0.0, 0.0], "range_without_RPBE": [0.0, 0.0, 0.0]}}}, "in_rev-vdW-DF2": {"apart": {"Ru(CO)5*": "Ru to 3 Ru; C to 3 Ru; C to 1 Ru (×2); C to 2 Ru; O to 1 Ru", "Ru(CO)4*": "Ru to 3 Ru; C to 2 Ru (×2); O to 1 Ru (×2); C to 3 Ru", "CO*": "C to 1 Ru"}, "along_the_path": {"before": {"eV_against_the_top_on_the_structures_mesh": -0.04, "parting_Ru1–O5_Å": 2.36, "bonded": "Ru to 3 Ru; C to 3 Ru; C to 1 Ru (×2); C to 2 Ru; O to 1 Ru"}, "top": {"eV_against_the_top_on_the_structures_mesh": 0.0, "parting_Ru1–O5_Å": 2.89, "bonded": "Ru to 3 Ru; C to 3 Ru; C to 1 Ru (×2); C to 2 Ru; O to 1 Ru"}, "after": {"eV_against_the_top_on_the_structures_mesh": -0.02, "parting_Ru1–O5_Å": 3.64, "bonded": "Ru to 3 Ru; C to 3 Ru; C to 1 Ru (×2); C to 2 Ru; O to 1 Ru"}}, "at_the_top": {"bonds_to_the_slab_Å": {"Ru1–Ru(s)": [2.71, 2.77, 2.9], "C2–Ru(s)": [2.02, 2.07, 2.2], "C4–Ru(s)": [1.87], "C6–Ru(s)": [2.06, 2.42], "O7–Ru(s)": [2.21], "C8–Ru(s)": [2.0]}, "own_bonds_Å": {"Ru1–O3": 2.32, "C2–O3": 1.24, "C4–O5": 1.17, "Ru1–C6": 1.97, "C6–O7": 1.24, "Ru1–C8": 1.99, "C8–O9": 1.22, "Ru1–C10": 1.92, "C10–O11": 1.15}, "bader_charge_e": -1.34, "bader_charges_e": {"Ru1": 0.72, "C2": 0.44, "O3": -1.07, "C4": 0.82, "O5": -1.12, "C6": 0.52, "O7": -1.08, "C8": 0.65, "O9": -1.09, "C10": 0.96, "O11": -1.08}, "work_function_eV": {"clean": 5.29, "with_it": 5.61}, "d_band_centre_of_the_bonded_atoms_when_clean_eV": -1.46, "largest_move_of_a_slab_atom_Å": 0.12, "wavenumbers_cm-1": "55i 43 52 66 78 91 114 135 140 151 217 236 260 282 350 358 362 374 395 398 404 415 426 436 443 452 520 596 1446 1473 1576 1868 2008", "structure_Å": "Ru1 0.00 0.00 2.34; C2 -1.58 -1.99 1.41; O3 -1.34 -1.87 2.62; C4 -2.58 1.66 1.96; O5 -2.37 1.47 3.10; C6 1.05 1.57 1.81; O7 2.10 2.13 2.15; C8 1.48 -1.24 1.87; O9 2.15 -2.13 2.35; C10 0.56 0.14 4.17; O11 0.96 0.24 5.24; Ru(s) -1.45 -0.45 0.03; Ru(s) 1.32 -0.50 0.02; Ru(s) -0.07 1.85 0.11; Ru(s) -2.83 -2.84 0.08; Ru(s) -0.09 -2.87 0.05; Ru(s) -2.81 1.89 0.12; Ru(s) 2.66 1.92 0.02"}}, "notes": ["Whatever has over nine atoms other than H is in a wider cell than the rest. Each energy is taken against its own cell's clean slab.", "In RPBE the top lies below the reactants or the products, so the barrier is only the rise to the higher of those."], "doubts": ["Some of these results are doubtful; see the notes after them."], "notes_on_the_results": {"doubts": ["Ru(CO)5* has a ligand that touches its Ru only by another atom than the usual C, which is 2.73 Å away.", "Ru(CO)5* has a ligand that touches its Ru only by another atom than the usual C, which is 2.76 Å away.", "Ru(CO)4* has a ligand that touches its Ru only by another atom than the usual C, which is 2.64 Å away.", "On PET-MAD the molecule broke as it landed in 85 of 112 tries, so it probably also has a faster way to split than this one."]}, "run_times": ["a search for a fragment's poses with the learned potential PET-MAD (111 atoms): 2,005 s on 16 vCPUs (AMD EPYC).", "a search for a step's saddles with the learned potential PET-MAD (111 atoms): 1,500 s on 16 vCPUs (AMD EPYC).", "rev-vdW-DF2 search for a saddle and its ends in our DFT code, with the learned potential PET-MAD choosing the steps, 2 runs (111 atoms): 1,051 to 1,999 s each on 16 vCPUs (AMD EPYC).", "rev-vdW-DF2 relaxation of a slab in our DFT code (100 atoms): 82 s on 16 vCPUs (AMD EPYC).", "rev-vdW-DF2 single point on a slab in our DFT code, with a search for lower electronic states, 3 runs (100 to 111 atoms): 47 to 1,081 s each on 16 vCPUs (AMD EPYC).", "r²SCAN+rVV10 single point on a slab in our DFT code, with a search for lower electronic states, 2 runs (100 to 111 atoms): 266 to 470 s each on 16 vCPUs (AMD EPYC).", "optB88-vdW single point on a slab in our DFT code, with a search for lower electronic states, 2 runs (100 to 111 atoms): 78 to 162 s each on 16 vCPUs (AMD EPYC).", "RPBE single point on a slab in our DFT code, with a search for lower electronic states, 2 runs (100 to 111 atoms): 54 to 115 s each on 16 vCPUs (AMD EPYC).", "searches for saddles and their ends with a learned potential, and not DFT (111 atoms): 37 s on one shared H100.", "rev-vdW-DF2 force constants of an adsorbate by finite differences in our DFT code, 2 runs (111 atoms): 1,315 to 1,496 s each on 16 vCPUs (AMD EPYC)."]}